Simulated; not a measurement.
{"formula": "Li2AgHgF6", "space_group": "P1", "property": "refractive index and optical absorption", "method": {"name": "r²SCAN by independent particles, moved to HSE06's gap, without excitons, local fields, phonons or spin–orbit coupling", "program": "dft", "known_error": "We have no test on magnets, and in our tests on 54 other crystals with direct gaps over 1.2 eV, it missed the refractive index measured below the gap by 3% on average."}, "notes": ["The onsets share the error of HSE06's gap. We have no test on such magnets, and in our tests on 44 magnetic insulators of 3d metals HSE06 missed the measured gap by 0.7 eV on average.", "The remaining notes are on the crystal's structure and ground state.", "r²SCAN can choose the wrong magnetic order, or give one to a crystal that really has none."], "caution": "Some of these results are doubtful; see the notes after them.", "structure": {"cell": {"a": 5.391, "b": 5.414, "c": 5.62, "alpha": 90.45, "beta": 115.27, "gamma": 117.75}, "sites": [["Li", "1a", 0, 0, 0], ["Li", "1a", 0.0146, 0.4403, 0.4978], ["Ag", "1a", 0.5508, 0.7402, 0.3304], ["Hg", "1a", 0.5427, 0.2395, 0.8253], ["F", "1a", 0.002, 0.29, 0.1845], ["F", "1a", 0.0563, 0.1834, 0.7134], ["F", "1a", 0.371, 0.9834, 0.1146], ["F", "1a", 0.4016, 0.7967, 0.6102], ["F", "1a", 0.747, 0.5166, 0.5777], ["F", "1a", 0.7499, 0.685, 0.1001]], "relaxed_in": "r²SCAN", "starting_structure": "a calculated one from the Alexandria database"}, "values": {"refractive_index_at_long_wavelengths": 1.67, "electronic_permittivity": 2.77, "refractive_index_at_589_nm": 1.72, "refractive_index_at_589_nm_by_polarisation": {"at 60° from a": 1.58, "at 32° from b": 1.78, "at 29° from c": 1.79}, "birefringence_at_long_wavelengths": 0.155, "birefringence_at_589_nm": 0.203, "abbe_number": 12, "onset_of_direct_absorption_at_1_per_μm_eV": 2.92, "onset_above_band_gap_eV": 0.08, "onset_of_direct_absorption_at_10_per_μm_eV": 2.96, "direct_absorption_at_589_nm_per_μm": 0, "efficiency_of_an_ideal_solar_cell_0.5_μm_thick_by_direct_absorption_percent": 4.0}, "ground_state": {"method": "r²SCAN", "program": "dft", "energy_above_hull_meV_per_atom": 58, "magnetic_order": "antiferromagnetic"}, "notes_on_the_results": {"notes": ["Every transition is moved up by 1.64 eV, which makes the least direct gap 2.92 eV, as in HSE06. The band gap in HSE06 is 2.84 eV, and without phonons nothing is absorbed between the two.", "The transition across r²SCAN's least direct gap is forbidden or nearly so: its Kane energy 2|p|²/m is under 0.01 eV. No transition at that point up to 3.0 eV higher has a mean Kane energy of 1 eV. But absorption is strong just above that gap, so the transition across the least direct gap doesn't describe the edge.", "Some polarisation reaches 1 per μm at 2.92 eV, and at 3.19 eV all of them do, a spread of 0.27 eV. The first polarisation lies at 6° from c and the last at 46° from a, 75° apart. In between, the strongest absorption falls back to 0.02 per μm, at 3.14 eV.", "Up to 10 eV, the mean ε₂, smoothed by 0.1 eV, has peaks of 1.4 at 3.9 eV, 2.5 at 5.8 eV and 0.99 at 9.6 eV.", "Sunlight (AM1.5G) offers 2.8 mA/cm² above the band gap of 2.84 eV, of which a film 500 nm thick on a mirror, with no reflection at its front, absorbs 1.7 by direct transitions. With only the radiative loss of a perfect absorber with that gap, a film's efficiency would be 4.0%. That is as uncertain as the absorption near the edge.", "The shift exceeds the gap that it corrects, so the strength of the absorption near the edge is uncertain. Where that absorption is strong, the index is uncertain too, even at long wavelengths. In a magnet one shift for all transitions is crude, and those within an ion's own shell, which colour many such crystals, are missing. If p, d or f levels of Hg form a band edge, spin–orbit coupling mixes them, which can brighten a weak or forbidden transition, though not one that parity forbids, and can shrink the spread between polarisations.", "The remaining notes are on the crystal's structure and ground state.", "Without a U, the gap in r²SCAN of a compound with moments on an open d shell can be several times too narrow."]}, "run_times": {"this_property": ["HSE06 single point with band energies (20 atoms, 36 k-points, bands at 6 k-points, spin-polarised): 81 s on 16 vCPUs (Intel Xeon).", "r²SCAN single point with independent-particle optics (20 atoms, 168 k-points, 144 bands, k·p interpolation between the k-points, spin-polarised): 2.3 min on 16 vCPUs (Intel Xeon).", "r²SCAN single point with independent-particle optics (20 atoms, 168 k-points, 1 k-point for the optics, 26 empty bands, spin-polarised): 2.9 min on 16 vCPUs (Intel Xeon).", "Together these used 1.8 vCPU-hours."]}}